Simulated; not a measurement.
{"formula": "NaBr·2H2O", "space_group": "P2_1/c", "property": "point defect", "of": {"defect": "Mg on Na's site"}, "method": {"name": "r²SCAN+rVV10 supercell at one k-point, searched from several starting structures in PBEsol, corrected for its size, and set against HSE06's band edges", "program": "VASP 6.6.1, with our DFT code for the band edges and the permittivity, and pydefect 0.10.1 for the correction"}, "notes": ["Charges from +1 to −1 were calculated, in a supercell of 96 atoms whose images lie 10.3 Å apart. There, at one mean-value k-point, away from Γ, VASP relaxed ten defect structures with PBEsol, and then, with r²SCAN+rVV10, the best at each charge that the defect held. A relaxation stops, often at its first step in the second functional, once it is predicted to gain under 4 meV more in the first or 8 meV in the second, and that gain is counted. One that runs out of steps may have up to 50 meV left. The size correction (after Kumagai and Oba) uses a static permittivity of 4.0 to 5.4 by axis.", "Only the nearest neighbours are listed, so longer bonds may be left out.", "The remaining notes are on the crystal's structure and ground state.", "The gap in r²SCAN+rVV10 is typically 20 to 30% too narrow, by our tests."], "caution": "Some of these results are doubtful; see the notes after them.", "values": {"stable_charges": null, "transition_levels": null, "formation_energy_with_fermi_level_at_valence_band_top_eV": null, "formation_energy_with_fermi_level_in_mid_gap_eV": null}, "structure": {"cell": {"a": 6.553, "b": 10.271, "c": 6.637, "beta": 115.31}, "sites": [["Na", "4e", 0.0099, 0.1674, 0.4533], ["O", "4e", 0.2073, 0.6851, 0.8303], ["O", "4e", 0.2211, 0.0115, 0.7234], ["H", "4e", 0.2183, 0.5969, 0.7807], ["H", "4e", 0.2434, 0.0405, 0.8714], ["H", "4e", 0.3609, 0.7036, 0.9373], ["H", "4e", 0.3707, 0.5135, 0.2392], ["Br", "4e", 0.2948, 0.1195, 0.2182]], "relaxed_in": "r²SCAN+rVV10", "starting_structure": "a calculated one from the Materials Project"}, "ground_state": {"method": "r²SCAN+rVV10", "program": "our DFT code", "energy_above_hull_meV_per_atom": 0, "magnetic_order": "none"}, "notes_on_the_results": {"notes": ["The band edges are HSE06's, by our DFT code, 5.7 eV apart. Aligned by the mean electrostatic potential, HSE06's valence-band top lies 0.46 eV below r²SCAN+rVV10's, and its conduction-band bottom 0.32 eV above r²SCAN+rVV10's, whose gap is 4.96 eV with the supercell's settings. Unless it is said below, a deep level stays put while those edges move, so its depth changes by that edge's shift.", "The defect's levels aren't settled, since at a charge of −1 the whole cell rearranged.", "The study goes on without counting those runs of the defect, so none of the numbers below is settled. That leaves no calculated state at a charge of −1, though one there may be stable. It may lie far lower, so any formation energy below may be far too high, and any charge beyond those that were calculated is a guess. As the Fermi level rises through the gap, the defect's charge goes from +1 to 0. (+1/0) isn't settled: at a charge of 0, no state was found that holds its electron, but with a calculated band mass of 0.43 free-electron masses that would be bound too tightly for a hydrogen-like model. It isn't known whether the defect can turn negative.", "At a charge of +1, it has 4 O at 2.08 to 2.12 Å, 4 H at 2.63 to 2.67 Å and 2 Br at 2.70 Å, where Na had 4 O at 2.35 to 2.42 Å, 4 H at 2.76 to 2.85 Å and 2 Br at 2.93 Å.", "Formation energy, not settled: 1.25 eV with the Fermi level in mid-gap (−1.62 eV at the valence-band top and 3.87 eV or less at the conduction-band bottom), under the conditions of growth that favour the defect most, with chemical potentials, counted from the elements at 0 K, of −4.56 eV for Mg and −2.52 eV for Na, in equilibrium with Br₂ gas at 1000 K and 1 bar, H₂ gas at 1000 K and 1 bar, solid NaBr from the Materials Project, solid H₂O from the Materials Project and solid Mg(OH)₂ from the Materials Project. Where the energy is below zero, the defect would form until it had moved the Fermi level.", "At a charge of −1 at least one starting structure didn't settle, or rearranged the whole cell, and is left out. At a charge of −1 the extra electrons spread widely from each of the search's usual starting structures that settled in PBEsol, whose conduction band lies too low. So four distorted starting structures were relaxed again at a k-point where that band lies 0.84 eV higher. The lowest structure that kept those electrons localised is the best at that charge back at the usual k-point, but its distortion reaches too far for this cell. A DX centre isn't ruled out.", "These further numbers aren't settled. A state at a charge of −1 isn't counted, since the whole cell rearranged. If it is counted, then by r²SCAN+rVV10's own states, at +1 and −1, (+1/−1) lies 1.29 eV below the conduction-band bottom. With a calculated band mass of 0.43 free-electron masses, a hydrogen-like model would bind the electron at a charge of 0 by roughly 0.26 eV, though it doesn't hold for so tight an orbit."], "on_the_method": {"known_error": "Twenty donors' levels were 0.15 eV from measured ones on average, but the seven deeper than 0.1 eV were 0.4 off and the worst 1.4; formation energies were 0.5 eV off for Schottky and Frenkel pairs, nearly all in halides, and a like calculation of neutral oxygen vacancies was 0.8 eV off."}}, "run_times": {"this_property": ["Our DFT code, r²SCAN single point (32 atoms, 24 k-points): 12 s on 4 vCPUs (AMD EPYC).", "Our DFT code, r²SCAN single point (32 atoms, 96 k-points): 10 s on 16 vCPUs (AMD EPYC).", "Our DFT code, r²SCAN single point with band energies, 3 runs (32 atoms, 24 k-points): from 6 s (bands at 20 k-points) to 9 s (bands at 86 k-points) on 16 vCPUs (AMD EPYC), summing to 23 s.", "Our DFT code, HSE06 single point with band energies (32 atoms, 20 k-points, bands at 2 k-points): 92 s on 16 vCPUs (Intel Xeon).", "Our DFT code, r²SCAN single point with band energies (32 atoms, 48 k-points, bands at 4 k-points): 5 s on 16 vCPUs (AMD EPYC).", "Our DFT code, r²SCAN DFPT Γ-point phonons, permittivity and Born charges with their ground state (32 atoms, 24 k-points, further k-points of its own for the field's response): 45 s on 16 vCPUs (Intel Xeon).", "pydefect, finite-size charge corrections, 11 runs: 2 s each on 4 vCPUs (Intel Xeon), summing to 22 s.", "Its runs, timed or not, include those on the perfect crystal, and any on an element, but not those behind its hull of competing phases."]}}